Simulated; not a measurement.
{"series": "Selective deposition: Al(iBu)₃ [triisobutylaluminium] on each surface", "what_changes": "the surface", "about": "These values are gathered from the members' own records, and the series may have further members that aren't given here. A pair of members is compared in the methods that have both. The methods disagree on it if two put it in opposite orders, each by more than any stated margin, and it's otherwise too close to tell if one is within that margin. Signs are counted likewise. A percentage is null where the mean size is within the margin. Agreement between methods doesn't show that they're right.", "quantities": [{"quantity": "the whole molecule's adsorption energy, in eV", "methods_and_checks": ["Plane-wave PAW DFT on slabs in the DFT code. Learned potentials proposed the structures, r²SCAN+rVV10 converged them, and any other method is a single point on those. Energies have no zero-point terms. The fastest of the searched reactions is taken for each member, by transition-state theory at 250 °C and 10 Pa, so its sort can change along the series. No rate can exceed the gas's collisions with a site. A star marks what is bound to the surface, and an amorphous face is one small patch, whose sites may not be typical. A product can fall back until its by-product leaves, or until a further step uses it up, which is assumed to take a second. An H atom that splits off an arriving molecule on a metal is assumed not to return. This method's transition states missed our check against measurements: r²SCAN+rVV10 put 18 of 19, mostly of small molecules on silicon and metals, lower against the gas than experiments do, and was off by 0.38 eV on average (76% of their mean size, or 3.7 decades in a rate at 250 °C), and rev-vdW-DF2 by 0.30 eV (59%). A second check judged r²SCAN+rVV10's mean errors by pass marks that we fixed beforehand. Its measurements are mostly of small molecules, and its desorptions mostly of weakly bound ones, near 200 K. The 55 free-energy barriers to desorption from metals were 22% off, mostly too high, which passes, but is no better than guessing one value for all (rev-vdW-DF2 was 30% off, mostly too low, and misses). Without Au and Ag r²SCAN+rVV10's error is 32%, which would miss. The 31 on bare oxides and graphite were 18% off, which passes (rev-vdW-DF2 was 29% off, and misses). The 20 prefactors of desorption were 1.5 decades off, mostly too high, which only just passes, but is no better than guessing one value for all. The 16 free-energy barriers to a first reaction on metals were 26% off, mostly too low, which misses (rev-vdW-DF2 was 26% off, mostly too low, and misses). The 14 free-energy barriers to a layer's decomposition on metals were 51% off, mostly too high, which misses, and is no better than guessing one value for all (rev-vdW-DF2 was 50% off, and misses). The worst was four times too high, in a perfect layer that left its fragments no free site, and 3 more layers gave no value. The 10 chances that a precursor reacts at a collision were 4.2 decades off, too high in 8, which misses, and is no better than guessing one value for all (rev-vdW-DF2 was 4.0 decades off, too high in 8, and misses). About half of those references are our estimates from the dose that saturates a face, whereas the calculation is for its best site. The 12 chances that H₂ or CH₄ reacts at a collision with a metal were 1.6 decades off, too high in 12, which passes (rev-vdW-DF2 was 1.0 decades off, too high in 10, and passes). The 43 full layers' densities were 27% off, which misses. On metals the outcome was right for 42 of 43 molecules that react on heating, and 18 of 27 that leave whole, which misses. Another 5 of its slowest cases hadn't ended. No rate was checked for a precursor of Mo, Ru or Hf, on a native oxide, or for any precursor on a layer. These are calculated steps on ideal slabs, and no forecast of whether or where a film grows, even where the methods agree. A rule that we built on such steps called 22 of 50 published cases of selective deposition rightly (44%), where always saying “no selectivity” gets 25."], "members": [{"member": "amorphous SiO₂ with 4.1 OH per nm²", "r²SCAN+rVV10": -1.5, "rev-vdW-DF2": -1.31, "optB88-vdW": -1.67, "HSE06-D3(BJ)": -1.55, "ωB97M-V": -1.51}, {"member": "amorphous Si₃N₄ with 4.3 NH₂ and 4.3 NH per nm²", "note": "Its cell is the wider one.", "r²SCAN+rVV10": -1.98, "rev-vdW-DF2": -1.78, "optB88-vdW": -2.12, "HSE06-D3(BJ)": -2.15, "ωB97M-V": -2.09}, {"member": "bare Cu(111)", "note": "Its cell is the wider one.", "r²SCAN+rVV10": -1.83, "rev-vdW-DF2": -1.35, "optB88-vdW": -1.56}, {"member": "bare Mo(110)", "note": "Its cell is the wider one.", "r²SCAN+rVV10": -3.04, "rev-vdW-DF2": -2.59, "optB88-vdW": -2.58}, {"member": "bare Ru(0001)", "note": "Its cell is the wider one.", "r²SCAN+rVV10": -3.22, "rev-vdW-DF2": -2.63, "optB88-vdW": -2.61}, {"member": "bare W(110)", "note": "Its cell is the wider one.", "r²SCAN+rVV10": -3.1, "rev-vdW-DF2": -2.59, "optB88-vdW": -2.54}, {"member": "methylated amorphous SiO₂ (a model of SiOCH), with 2.8 Si–CH₃ and 1.4 OH per nm²", "note": "The bound molecule comes within 2.8 Å of its periodic image, so its energy includes that contact.", "r²SCAN+rVV10": -1.3, "rev-vdW-DF2": -1.16, "optB88-vdW": -1.57, "HSE06-D3(BJ)": -1.4, "ωB97M-V": -1.39}], "agreement": {"margin": 0.03, "all methods": {"on_each_member's_sign": {"agree": 7, "disagree": 0}, "on_each_pair's_order": {"agree": 17, "disagree": 2, "too_close_to_tell": 2}}, "rev-vdW-DF2 against r²SCAN+rVV10": {"on_each_member's_sign": {"agree": 7, "disagree": 0}, "on_each_pair's_order": {"agree": 20, "disagree": 0, "too_close_to_tell": 1}, "mean_difference": 0.366, "mean_absolute_difference_as_percent_of_the_mean_size": 16.0, "mean_absolute_difference_in_changes_between_members_as_percent_of_their_mean_size": 22.3}, "optB88-vdW against r²SCAN+rVV10": {"on_each_member's_sign": {"agree": 7, "disagree": 0}, "on_each_pair's_order": {"agree": 17, "disagree": 2, "too_close_to_tell": 2}, "mean_difference": 0.189, "mean_absolute_difference_as_percent_of_the_mean_size": 15.5, "mean_absolute_difference_in_changes_between_members_as_percent_of_their_mean_size": 46.2}, "HSE06-D3(BJ) against r²SCAN+rVV10": {"on_each_member's_sign": {"agree": 3, "disagree": 0}, "on_each_pair's_order": {"agree": 3, "disagree": 0}, "mean_difference": -0.107, "mean_absolute_difference_as_percent_of_the_mean_size": 6.7, "mean_absolute_difference_in_changes_between_members_as_percent_of_their_mean_size": 17.6}, "ωB97M-V against r²SCAN+rVV10": {"on_each_member's_sign": {"agree": 3, "disagree": 0}, "on_each_pair's_order": {"agree": 3, "disagree": 0}, "mean_difference": -0.07, "mean_absolute_difference_as_percent_of_the_mean_size": 4.4, "mean_absolute_difference_in_changes_between_members_as_percent_of_their_mean_size": 14.7}}}, {"quantity": "the energy of the fastest reaction's top, from the reactants, in eV", "methods_and_checks": ["Plane-wave PAW DFT on slabs in the DFT code. Learned potentials proposed the structures, r²SCAN+rVV10 converged them, and any other method is a single point on those. Energies have no zero-point terms. The fastest of the searched reactions is taken for each member, by transition-state theory at 250 °C and 10 Pa, so its sort can change along the series. No rate can exceed the gas's collisions with a site. A star marks what is bound to the surface, and an amorphous face is one small patch, whose sites may not be typical. A product can fall back until its by-product leaves, or until a further step uses it up, which is assumed to take a second. An H atom that splits off an arriving molecule on a metal is assumed not to return. This method's transition states missed our check against measurements: r²SCAN+rVV10 put 18 of 19, mostly of small molecules on silicon and metals, lower against the gas than experiments do, and was off by 0.38 eV on average (76% of their mean size, or 3.7 decades in a rate at 250 °C), and rev-vdW-DF2 by 0.30 eV (59%). A second check judged r²SCAN+rVV10's mean errors by pass marks that we fixed beforehand. Its measurements are mostly of small molecules, and its desorptions mostly of weakly bound ones, near 200 K. The 55 free-energy barriers to desorption from metals were 22% off, mostly too high, which passes, but is no better than guessing one value for all (rev-vdW-DF2 was 30% off, mostly too low, and misses). Without Au and Ag r²SCAN+rVV10's error is 32%, which would miss. The 31 on bare oxides and graphite were 18% off, which passes (rev-vdW-DF2 was 29% off, and misses). The 20 prefactors of desorption were 1.5 decades off, mostly too high, which only just passes, but is no better than guessing one value for all. The 16 free-energy barriers to a first reaction on metals were 26% off, mostly too low, which misses (rev-vdW-DF2 was 26% off, mostly too low, and misses). The 14 free-energy barriers to a layer's decomposition on metals were 51% off, mostly too high, which misses, and is no better than guessing one value for all (rev-vdW-DF2 was 50% off, and misses). The worst was four times too high, in a perfect layer that left its fragments no free site, and 3 more layers gave no value. The 10 chances that a precursor reacts at a collision were 4.2 decades off, too high in 8, which misses, and is no better than guessing one value for all (rev-vdW-DF2 was 4.0 decades off, too high in 8, and misses). About half of those references are our estimates from the dose that saturates a face, whereas the calculation is for its best site. The 12 chances that H₂ or CH₄ reacts at a collision with a metal were 1.6 decades off, too high in 12, which passes (rev-vdW-DF2 was 1.0 decades off, too high in 10, and passes). The 43 full layers' densities were 27% off, which misses. On metals the outcome was right for 42 of 43 molecules that react on heating, and 18 of 27 that leave whole, which misses. Another 5 of its slowest cases hadn't ended. No rate was checked for a precursor of Mo, Ru or Hf, on a native oxide, or for any precursor on a layer. These are calculated steps on ideal slabs, and no forecast of whether or where a film grows, even where the methods agree. A rule that we built on such steps called 22 of 50 published cases of selective deposition rightly (44%), where always saying “no selectivity” gets 25."], "members": [{"member": "amorphous SiO₂ with 4.1 OH per nm²", "note": "O–H* + Al(iBu)₃ → O–Al(iBu)₂* + isobutane.", "r²SCAN+rVV10": -1.11, "optB88-vdW": -1.23, "HSE06-D3(BJ)": -1.1, "ωB97M-V": -0.94}, {"member": "amorphous Si₃N₄ with 4.3 NH₂ and 4.3 NH per nm²", "note": "N–H* + Al(iBu)₃ → N–Al(iBu)₂* + isobutane. Its top is that of an earlier step, on the one way that DFT traced back from its path's start, and another way might be lower. Its cell is the wider one.", "r²SCAN+rVV10": -0.84, "rev-vdW-DF2": -0.62, "optB88-vdW": -0.9, "HSE06-D3(BJ)": -0.97, "ωB97M-V": -0.78}, {"member": "bare Cu(111)", "note": "Al(iBu)₃ → AlC₈H₁₈* + C₄H₈* + H*, in which further bonds part too. Another proposed path, which might be lower, came to nothing in DFT. Bonds other than its own changed too, and the energies include that. Its cell is the wider one.", "rev-vdW-DF2": -0.46, "optB88-vdW": -0.61}, {"member": "bare Mo(110)", "note": "Al(iBu)₃ → C₁₂H₂₆Al* + H*, by C–H scission. Another proposed path, which might be lower, came to nothing in DFT. Its cell is the wider one.", "r²SCAN+rVV10": -2.56, "rev-vdW-DF2": -2.13, "optB88-vdW": -2.06}, {"member": "bare Ru(0001)", "note": "Al(iBu)₃ → AlC₄H₉* + C₄H₉* + C₄H₉*, in which further bonds part too. A path with no barrier was found. Bonds other than its own changed too, and the energies include that. Its cell is the wider one."}, {"member": "bare W(110)", "note": "Al(iBu)₃ → C₁₂H₂₆Al* + H*, by C–H scission. Its cell is the wider one.", "r²SCAN+rVV10": -2.69, "rev-vdW-DF2": -2.2, "optB88-vdW": -2.09}, {"member": "methylated amorphous SiO₂ (a model of SiOCH), with 2.8 Si–CH₃ and 1.4 OH per nm²", "note": "O–H* + Al(iBu)₃ → O–Al(iBu)₂* + isobutane. The bound molecule comes within 2.8 Å of its periodic image, so its energy includes that contact.", "r²SCAN+rVV10": -1.0, "rev-vdW-DF2": -0.89, "optB88-vdW": -1.25, "HSE06-D3(BJ)": -1.11, "ωB97M-V": -0.95}]}, {"quantity": "the fastest reaction's barrier from the bound molecule, in eV", "methods_and_checks": ["Plane-wave PAW DFT on slabs in the DFT code. Learned potentials proposed the structures, r²SCAN+rVV10 converged them, and any other method is a single point on those. Energies have no zero-point terms. The fastest of the searched reactions is taken for each member, by transition-state theory at 250 °C and 10 Pa, so its sort can change along the series. No rate can exceed the gas's collisions with a site. A star marks what is bound to the surface, and an amorphous face is one small patch, whose sites may not be typical. A product can fall back until its by-product leaves, or until a further step uses it up, which is assumed to take a second. An H atom that splits off an arriving molecule on a metal is assumed not to return. This method's transition states missed our check against measurements: r²SCAN+rVV10 put 18 of 19, mostly of small molecules on silicon and metals, lower against the gas than experiments do, and was off by 0.38 eV on average (76% of their mean size, or 3.7 decades in a rate at 250 °C), and rev-vdW-DF2 by 0.30 eV (59%). A second check judged r²SCAN+rVV10's mean errors by pass marks that we fixed beforehand. Its measurements are mostly of small molecules, and its desorptions mostly of weakly bound ones, near 200 K. The 55 free-energy barriers to desorption from metals were 22% off, mostly too high, which passes, but is no better than guessing one value for all (rev-vdW-DF2 was 30% off, mostly too low, and misses). Without Au and Ag r²SCAN+rVV10's error is 32%, which would miss. The 31 on bare oxides and graphite were 18% off, which passes (rev-vdW-DF2 was 29% off, and misses). The 20 prefactors of desorption were 1.5 decades off, mostly too high, which only just passes, but is no better than guessing one value for all. The 16 free-energy barriers to a first reaction on metals were 26% off, mostly too low, which misses (rev-vdW-DF2 was 26% off, mostly too low, and misses). The 14 free-energy barriers to a layer's decomposition on metals were 51% off, mostly too high, which misses, and is no better than guessing one value for all (rev-vdW-DF2 was 50% off, and misses). The worst was four times too high, in a perfect layer that left its fragments no free site, and 3 more layers gave no value. The 10 chances that a precursor reacts at a collision were 4.2 decades off, too high in 8, which misses, and is no better than guessing one value for all (rev-vdW-DF2 was 4.0 decades off, too high in 8, and misses). About half of those references are our estimates from the dose that saturates a face, whereas the calculation is for its best site. The 12 chances that H₂ or CH₄ reacts at a collision with a metal were 1.6 decades off, too high in 12, which passes (rev-vdW-DF2 was 1.0 decades off, too high in 10, and passes). The 43 full layers' densities were 27% off, which misses. On metals the outcome was right for 42 of 43 molecules that react on heating, and 18 of 27 that leave whole, which misses. Another 5 of its slowest cases hadn't ended. No rate was checked for a precursor of Mo, Ru or Hf, on a native oxide, or for any precursor on a layer. These are calculated steps on ideal slabs, and no forecast of whether or where a film grows, even where the methods agree. A rule that we built on such steps called 22 of 50 published cases of selective deposition rightly (44%), where always saying “no selectivity” gets 25."], "members": [{"member": "amorphous SiO₂ with 4.1 OH per nm²", "note": "O–H* + Al(iBu)₃ → O–Al(iBu)₂* + isobutane.", "r²SCAN+rVV10": 0.38, "rev-vdW-DF2": 0.38, "optB88-vdW": 0.44, "HSE06-D3(BJ)": 0.45, "ωB97M-V": 0.57}, {"member": "amorphous Si₃N₄ with 4.3 NH₂ and 4.3 NH per nm²", "note": "N–H* + Al(iBu)₃ → N–Al(iBu)₂* + isobutane. Its top is that of an earlier step, on the one way that DFT traced back from its path's start, and another way might be lower. Its cell is the wider one.", "r²SCAN+rVV10": 1.14, "rev-vdW-DF2": 1.16, "optB88-vdW": 1.22, "HSE06-D3(BJ)": 1.18, "ωB97M-V": 1.31}, {"member": "bare Cu(111)", "note": "Al(iBu)₃ → AlC₈H₁₈* + C₄H₈* + H*, in which further bonds part too. Another proposed path, which might be lower, came to nothing in DFT. Bonds other than its own changed too, and the energies include that. Its cell is the wider one.", "r²SCAN+rVV10": 0.9, "rev-vdW-DF2": 0.9, "optB88-vdW": 0.95}, {"member": "bare Mo(110)", "note": "Al(iBu)₃ → C₁₂H₂₆Al* + H*, by C–H scission. Another proposed path, which might be lower, came to nothing in DFT. Its cell is the wider one.", "r²SCAN+rVV10": 0.48, "rev-vdW-DF2": 0.46, "optB88-vdW": 0.51}, {"member": "bare W(110)", "note": "Al(iBu)₃ → C₁₂H₂₆Al* + H*, by C–H scission. Its cell is the wider one.", "r²SCAN+rVV10": 0.41, "rev-vdW-DF2": 0.39, "optB88-vdW": 0.45}, {"member": "methylated amorphous SiO₂ (a model of SiOCH), with 2.8 Si–CH₃ and 1.4 OH per nm²", "note": "O–H* + Al(iBu)₃ → O–Al(iBu)₂* + isobutane. The bound molecule comes within 2.8 Å of its periodic image, so its energy includes that contact.", "r²SCAN+rVV10": 0.3, "rev-vdW-DF2": 0.27, "optB88-vdW": 0.32, "HSE06-D3(BJ)": 0.29, "ωB97M-V": 0.45}], "agreement": {"margin": 0.03, "all methods": {"on_each_member's_sign": {"agree": 6, "disagree": 0}, "on_each_pair's_order": {"agree": 14, "disagree": 0, "too_close_to_tell": 1}}, "rev-vdW-DF2 against r²SCAN+rVV10": {"on_each_member's_sign": {"agree": 6, "disagree": 0}, "on_each_pair's_order": {"agree": 14, "disagree": 0, "too_close_to_tell": 1}, "mean_difference": -0.00833, "mean_absolute_difference_as_percent_of_the_mean_size": 2.5, "mean_absolute_difference_in_changes_between_members_as_percent_of_their_mean_size": 5.7}, "optB88-vdW against r²SCAN+rVV10": {"on_each_member's_sign": {"agree": 6, "disagree": 0}, "on_each_pair's_order": {"agree": 14, "disagree": 0, "too_close_to_tell": 1}, "mean_difference": 0.0467, "mean_absolute_difference_as_percent_of_the_mean_size": 7.8, "mean_absolute_difference_in_changes_between_members_as_percent_of_their_mean_size": 6.9}, "HSE06-D3(BJ) against r²SCAN+rVV10": {"on_each_member's_sign": {"agree": 3, "disagree": 0}, "on_each_pair's_order": {"agree": 3, "disagree": 0}, "mean_difference": 0.0333, "mean_absolute_difference_as_percent_of_the_mean_size": 6.6, "mean_absolute_difference_in_changes_between_members_as_percent_of_their_mean_size": 9.5}, "ωB97M-V against r²SCAN+rVV10": {"on_each_member's_sign": {"agree": 3, "disagree": 0}, "on_each_pair's_order": {"agree": 3, "disagree": 0}, "mean_difference": 0.17, "mean_absolute_difference_as_percent_of_the_mean_size": 28.0, "mean_absolute_difference_in_changes_between_members_as_percent_of_their_mean_size": 4.8}}}, {"quantity": "the fastest reaction's effective free-energy barrier G at 250 °C and 10 Pa, in eV, such that its rate for a site is (kT/h) exp(−G/kT)", "methods_and_checks": ["Plane-wave PAW DFT on slabs in the DFT code. Learned potentials proposed the structures, r²SCAN+rVV10 converged them, and any other method is a single point on those. Energies have no zero-point terms. The fastest of the searched reactions is taken for each member, by transition-state theory at 250 °C and 10 Pa, so its sort can change along the series. No rate can exceed the gas's collisions with a site. A star marks what is bound to the surface, and an amorphous face is one small patch, whose sites may not be typical. A product can fall back until its by-product leaves, or until a further step uses it up, which is assumed to take a second. An H atom that splits off an arriving molecule on a metal is assumed not to return. This method's transition states missed our check against measurements: r²SCAN+rVV10 put 18 of 19, mostly of small molecules on silicon and metals, lower against the gas than experiments do, and was off by 0.38 eV on average (76% of their mean size, or 3.7 decades in a rate at 250 °C), and rev-vdW-DF2 by 0.30 eV (59%). A second check judged r²SCAN+rVV10's mean errors by pass marks that we fixed beforehand. Its measurements are mostly of small molecules, and its desorptions mostly of weakly bound ones, near 200 K. The 55 free-energy barriers to desorption from metals were 22% off, mostly too high, which passes, but is no better than guessing one value for all (rev-vdW-DF2 was 30% off, mostly too low, and misses). Without Au and Ag r²SCAN+rVV10's error is 32%, which would miss. The 31 on bare oxides and graphite were 18% off, which passes (rev-vdW-DF2 was 29% off, and misses). The 20 prefactors of desorption were 1.5 decades off, mostly too high, which only just passes, but is no better than guessing one value for all. The 16 free-energy barriers to a first reaction on metals were 26% off, mostly too low, which misses (rev-vdW-DF2 was 26% off, mostly too low, and misses). The 14 free-energy barriers to a layer's decomposition on metals were 51% off, mostly too high, which misses, and is no better than guessing one value for all (rev-vdW-DF2 was 50% off, and misses). The worst was four times too high, in a perfect layer that left its fragments no free site, and 3 more layers gave no value. The 10 chances that a precursor reacts at a collision were 4.2 decades off, too high in 8, which misses, and is no better than guessing one value for all (rev-vdW-DF2 was 4.0 decades off, too high in 8, and misses). About half of those references are our estimates from the dose that saturates a face, whereas the calculation is for its best site. The 12 chances that H₂ or CH₄ reacts at a collision with a metal were 1.6 decades off, too high in 12, which passes (rev-vdW-DF2 was 1.0 decades off, too high in 10, and passes). The 43 full layers' densities were 27% off, which misses. On metals the outcome was right for 42 of 43 molecules that react on heating, and 18 of 27 that leave whole, which misses. Another 5 of its slowest cases hadn't ended. No rate was checked for a precursor of Mo, Ru or Hf, on a native oxide, or for any precursor on a layer. These are calculated steps on ideal slabs, and no forecast of whether or where a film grows, even where the methods agree. A rule that we built on such steps called 22 of 50 published cases of selective deposition rightly (44%), where always saying “no selectivity” gets 25."], "members": [{"member": "amorphous SiO₂ with 4.1 OH per nm²", "note": "O–H* + Al(iBu)₃ → O–Al(iBu)₂* + isobutane. In r²SCAN+rVV10 that rate is 10^4.2 s⁻¹.", "r²SCAN+rVV10": 0.92, "rev-vdW-DF2": 0.92, "optB88-vdW": 0.92, "HSE06-D3(BJ)": 0.92, "ωB97M-V": 0.92}, {"member": "amorphous Si₃N₄ with 4.3 NH₂ and 4.3 NH per nm²", "note": "N–H* + Al(iBu)₃ → N–Al(iBu)₂* + isobutane. Its top is that of an earlier step, on the one way that DFT traced back from its path's start, and another way might be lower. In r²SCAN+rVV10 that rate is 10^0.5 s⁻¹. Its cell is the wider one.", "r²SCAN+rVV10": 1.3, "rev-vdW-DF2": 1.34, "optB88-vdW": 1.38, "HSE06-D3(BJ)": 1.34, "ωB97M-V": 1.47}, {"member": "bare Cu(111)", "note": "Al(iBu)₃ → AlC₈H₁₈* + C₄H₈* + H*, in which further bonds part too. Another proposed path, which might be lower, came to nothing in DFT. Bonds other than its own changed too, and the energies include that. In r²SCAN+rVV10 that rate is 10^4.1 s⁻¹. By r²SCAN+rVV10 at 250 °C its H could return within a second, so its rate holds only if that H is carried off. Its cell is the wider one.", "rev-vdW-DF2": 0.97, "optB88-vdW": 0.94}, {"member": "bare Mo(110)", "note": "Al(iBu)₃ → C₁₂H₂₆Al* + H*, by C–H scission. Another proposed path, which might be lower, came to nothing in DFT. In r²SCAN+rVV10 that rate is 10^4.2 s⁻¹. Even unreacted, the molecule stays bound for over a second. Its cell is the wider one.", "r²SCAN+rVV10": 0.92, "rev-vdW-DF2": 0.92, "optB88-vdW": 0.92}, {"member": "bare Ru(0001)", "note": "Al(iBu)₃ → AlC₄H₉* + C₄H₉* + C₄H₉*, in which further bonds part too. A path with no barrier was found. Bonds other than its own changed too, and the energies include that. In r²SCAN+rVV10 that rate is 10^4.2 s⁻¹. Even unreacted, the molecule stays bound for over a second. Its cell is the wider one.", "r²SCAN+rVV10": 0.92, "rev-vdW-DF2": 0.92, "optB88-vdW": 0.92}, {"member": "bare W(110)", "note": "Al(iBu)₃ → C₁₂H₂₆Al* + H*, by C–H scission. In r²SCAN+rVV10 that rate is 10^4.2 s⁻¹. Even unreacted, the molecule stays bound for over a second. Its cell is the wider one.", "r²SCAN+rVV10": 0.92, "rev-vdW-DF2": 0.92, "optB88-vdW": 0.92}, {"member": "methylated amorphous SiO₂ (a model of SiOCH), with 2.8 Si–CH₃ and 1.4 OH per nm²", "note": "O–H* + Al(iBu)₃ → O–Al(iBu)₂* + isobutane. In r²SCAN+rVV10 that rate is 10^4.2 s⁻¹. The bound molecule comes within 2.8 Å of its periodic image, so its energy includes that contact.", "r²SCAN+rVV10": 0.92, "rev-vdW-DF2": 0.92, "optB88-vdW": 0.92, "HSE06-D3(BJ)": 0.92, "ωB97M-V": 0.92}]}]}